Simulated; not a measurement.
{"step": "MoO2(acac)2* → MoO2(CH3C(O)CHC(CH2)O)(acac)* + H*", "covered_by": "B*, 27 in the cell, or 16.2 a nm²", "abbreviations": {"acac": "acetylacetonate, C5H7O2"}, "face": "Mo(321)", "about": "Part of a network of reactions for the thermal atomic layer deposition of Mo on itself. The slab was cut from the crystal at rev-vdW-DF2's lattice (a = 3.149 Å), and is 8.2 Å thick, with its lowest 45% of atoms held. It has narrow (110) terraces, between close-packed steps. In rev-vdW-DF2's tests of this slab with Cl, CO and an adatom, a finer k-mesh than the energies' moved an energy of adsorption by up to 0.02 eV (0.9%), a wider cell (where the site was the same) by 0.010 eV (0.5%), and more held layers by 0.007 eV (0.4%), where the percentages are of those energies' mean size.", "method": "Plane-wave PAW DFT in our DFT code. rev-vdW-DF2 made the structures and vibrations, from starts that learned potentials proposed, and r²SCAN+rVV10, optB88-vdW and RPBE are single points on those structures. optB88-vdW is close kin to rev-vdW-DF2, so their agreement shows little. RPBE has no dispersion, so it binds large fragments too weakly, to the slab and to each other. A star marks what is adsorbed. Energies are electronic, with no zero-point energy unless they say so. PET-MAD ran with D3 dispersion. The slab is Mo99, with its lowest 45 atoms held, in a cell of 1.67 nm² by 27.5 Å, with a dipole correction. Its k-mesh is 2×2 shifted for structures and 2×2 shifted for energies, which are extrapolated from a Gaussian smearing of 0.2 eV. Each energy had a search for lower electronic states. rev-vdW-DF2's also tested for a magnet, and the other methods have spin only where it found one. In a bond or a structure the slab's atoms are marked (s) and the layer's (l), and z is from the slab's highest atom under the layer alone. Atoms count as bonded within 1.22 times the sum of their covalent radii plus 0.1 Å, and hollows of different stacking aren't told apart. Wavenumbers are with the slab held still, so by the reduced mass the stretch of a bond to one of its atoms is too low, by up to about half where that atom is much the lighter. The layer is held still too, so the stretch of a heavy atom's bond to one of its light atoms can be several times too low. The layer serves as the surface. Its atoms stay near their places in the lowest arrangement found in which all touch the slab, and none of the slab's moves by over about 1.8 Å. Each energy is taken against that layer alone. Whatever the equation names is added to the whole layer. Whether such a layer would form, or last at a process's temperature, isn't tested here. Each reactant and product is at its lowest found, in a cell of its own with the whole layer.", "the_layer_alone_in_rev-vdW-DF2": {"copies_by_their_bonds": {"B to 3 Mo": 16, "B to 4 Mo": 10, "B to 1 Mo": 1}, "contacts_of_bonding_length_between_copies": {"B–B": 43}}, "search": "The learned potential PET-MAD began 18 scans and 40 guesses with the bonds half made, and refined the lowest. DFT tried 2 of its lowest paths, and a lower one may exist. Moves between sites are taken to be faster than the step.", "known_errors": ["Against 15 barriers of small molecules on Ru, Rh, Ir and NiAl, derived from measurements (three are those of functionals that match molecular beams, one of them RPBE), the mean absolute error was 0.41 eV (46% of the mean size) in rev-vdW-DF2, 0.50 (55%) in r²SCAN+rVV10, 0.35 (39%) in optB88-vdW and 0.16 (18%) in RPBE. On average rev-vdW-DF2 put the 7 from the gas 0.56 eV (77%) too low, the 5 splittings on the surface 0.29 eV (31%) too low and the 3 recombinations 0.28 eV (22%) too high. In rev-vdW-DF2, 29 differences between them of over 0.2 eV (0.87 on average) were 58% off, and 86% had the right sign. So rev-vdW-DF2 missed our pass mark (0.2 eV and 25%, with differences under 50% off and 85% right in sign). RPBE met it. Trends between faces are barely tested. No measured case had a halogen, a precursor or a large ligand, or was on Mo or a silicide.", "In all 26 whole reactions that were checked against tabulated enthalpies (of metal halides, carbonyls and RuO₄), all four methods put the way from the gaseous precursor to the film too far uphill, by a mean 1.6 to 1.9 eV a molecule (47% to 57% of the mean size). Their spread doesn't show this error, and how it's shared among the steps is unknown.", "That check is of clean faces. Among spectators only two values were checked, water's binding among O on Ru and CO's barrier to burning among O on Rh (with 0.44 of a layer, against the measured 0.5), and the mean absolute error was 0.18 eV (20% of the mean size) in rev-vdW-DF2, 0.33 (37%) in r²SCAN+rVV10, 0.18 (21%) in optB88-vdW and 0.27 (30%) in RPBE. These are too few for a pass.", "A lower arrangement may exist. A fragment that is no step's reactant has seldom had such a start.", "Of 161 random states and tops on covered faces, a search twice as long from another seed found one lower by over 0.1 eV for 29 (18%), by 1.12 eV at most, and only a higher one for 25. It found one for 1 of the 2 that had none.", "In 14 random cases with no spin in the narrower cells, VASP's r²SCAN+rVV10 gave the saddles' heights over their two ends within 0.008 eV of this program's on average (1.0% of their mean size), and 0.04 eV at worst."], "outcome": "The top is a saddle that was converged on DFT's forces, with a negative curvature along its mode. DFT relaxations from its two sides gave the structures before and after it. Those could stop at 0.05 eV/Å, so either may be a shelf and no true minimum.", "top_above_the_reactants_eV": {"covered": {"rev-vdW-DF2": 0.81, "r²SCAN+rVV10": 0.97, "optB88-vdW": 0.85, "RPBE": 1.04, "range": "0.23 eV, 25% of their mean size (0.16 eV without RPBE)"}, "clean": {"rev-vdW-DF2": 0.59, "r²SCAN+rVV10": 0.5, "optB88-vdW": 0.62, "RPBE": 0.42}}, "top_above_the_free_molecule_eV": {"covered": {"rev-vdW-DF2": -3.36, "r²SCAN+rVV10": -3.88, "optB88-vdW": -3.49, "RPBE": -0.24, "range": "3.64 eV, 133% of their mean size (0.52 eV without RPBE)", "signs": "agree"}, "clean": {"rev-vdW-DF2": -6.58, "r²SCAN+rVV10": -7.5, "optB88-vdW": -6.35, "RPBE": -3.12}}, "rise_of_the_top_from_the_clean_face_eV": {"rev-vdW-DF2": 3.22, "r²SCAN+rVV10": 3.62, "optB88-vdW": 2.87, "RPBE": 2.88, "range": "0.75 eV, 24% of their mean size (0.75 eV without RPBE)", "signs": "agree"}, "rates": {"about": "By transition-state theory, at kT/h over the highest in free energy of the top and the two sides, with no tunnelling, diffusion or count of equivalent paths. Where two fragments meet, a constant is per site, and is to be multiplied by both coverages. The adsorbate's atoms vibrate harmonically on a rigid slab, with imaginary modes and those under 50 cm⁻¹ raised to that, which understates the entropy of what is loosely bound. They leave out the layer's own vibrations and the entropy of its arrangements. The products apart have no energy here, so no rise to them is counted.", "°C": [200, 300, 400], "forward": {"rev-vdW-DF2_zero_point_change_to_the_top_eV": -0.14, "rev-vdW-DF2_prefactor_over_the_top_at_300_°C_per_s": "5.6e+11", "log10_rate_constant_per_s": {"rev-vdW-DF2": [4.6, 5.9, 6.8], "r²SCAN+rVV10": [3.0, 4.5, 5.6], "optB88-vdW": [4.2, 5.5, 6.4], "RPBE": [2.2, 3.9, 5.1], "range": [2.4, 2.0, 1.7], "range_without_RPBE": [1.6, 1.4, 1.2]}}, "from_the_gas": {"about": "Of an ideal gas that is trapped at every collision, and then either leaves or takes this step, on 15 sites a nm².", "collisions_per_site_and_s_at_10_Pa": [4500.0, 4100.0, 3700.0], "log10_chance_per_collision": {"rev-vdW-DF2": [0.0, 0.0, 0.0], "r²SCAN+rVV10": [0.0, 0.0, 0.0], "optB88-vdW": [0.0, 0.0, 0.0], "RPBE": [-5.3, -5.9, -6.2], "range": [5.3, 5.9, 6.2], "range_without_RPBE": [0.0, 0.0, 0.0]}}}, "in_rev-vdW-DF2": {"apart": {"MoO2(acac)2*": "Mo to 1 Mo; O to 3 Mo (×2)"}, "along_the_path": {"before": {"eV_against_the_top_on_the_structures_mesh": -0.79, "parting_C16–H17_Å": 1.1, "bonded": "Mo to 1 Mo; O to 3 Mo (×2)"}, "top": {"eV_against_the_top_on_the_structures_mesh": 0.0, "parting_C16–H17_Å": 1.71, "bonded": "Mo to 1 Mo; H to 1 B; O to 3 Mo (×2)"}, "after": {"eV_against_the_top_on_the_structures_mesh": -0.07, "parting_C16–H17_Å": 2.39, "bonded": "Mo to 1 Mo; H to 1 B; O to 3 Mo (×2)"}}, "at_the_top": {"bonds_to_the_slab_Å": {"Mo1–Mo(s)": [2.83], "H17–B(l)": [1.3], "O30–Mo(s)": [2.08, 2.08, 2.16], "O31–Mo(s)": [2.09, 2.11, 2.19]}, "own_bonds_Å": {"C2–C6": 1.5, "Mo1–O7": 2.1, "C6–O7": 1.28, "C6–C8": 1.41, "C8–C10": 1.39, "C10–C11": 1.5, "Mo1–O15": 2.02, "C10–O15": 1.31, "C16–C20": 1.39, "Mo1–O21": 1.96, "C20–O21": 1.34, "C20–C22": 1.43, "C22–C24": 1.38, "C24–C25": 1.5, "Mo1–O29": 1.96, "C24–O29": 1.33, "Mo1–O30": 2.14, "Mo1–O31": 2.05}, "bader_charge_e": -1.59, "bader_charges_e": {"Mo1": 2.17, "C2": 0.01, "C6": 0.77, "O7": -1.1, "C8": -0.03, "C10": 0.68, "C11": 0.02, "O15": -1.11, "C16": -0.06, "C20": 0.6, "O21": -1.08, "C22": -0.04, "C24": 0.6, "C25": 0.03, "O29": -1.06, "O30": -1.13, "O31": -1.11}, "work_function_eV": {"the_layer_alone": 5.05, "with_it": 4.25}, "moment_of_the_cell_μB": 1.06, "wavenumbers_cm-1": "261i 41 47 58 68 82 86 95 108 118 120 138 153 160 171 175 206 215 238 250 274 293 305 324 339 348 398 410 437 442 467 479 492 518 522 529 568 582 590 617 634 642 664 676 754 775 796 835 906 918 932 952 989 995 1003 1006 1011 1012 1012 1147 1169 1223 1259 1276 1340 1341 1349 1352 1357 1398 1411 1411 1414 1416 1422 1429 1487 1504 1537 1609 2926 2929 2940 2986 2996 3002 3038 3053 3054 3061 3103 3110 3158", "structure_Å": "Mo1 0.00 0.00 2.60; C2 3.22 -2.83 3.65; H3 3.24 -3.03 4.74; H4 4.26 -2.79 3.30; H5 2.69 -3.65 3.15; C6 2.52 -1.53 3.42; O7 1.31 -1.59 3.02; C8 3.19 -0.32 3.72; H9 4.26 -0.37 3.93; C10 2.55 0.90 3.88; C11 3.31 2.13 4.28; H12 3.25 2.86 3.45; H13 2.83 2.60 5.15; H14 4.36 1.92 4.49; O15 1.27 1.08 3.74; C16 -3.34 2.41 3.50; H17 -3.34 2.71 1.82; H18 -4.41 2.38 3.71; H19 -2.82 3.36 3.63; C20 -2.61 1.24 3.41; O21 -1.31 1.36 3.15; C22 -3.19 -0.07 3.50; H23 -4.28 -0.13 3.61; C24 -2.46 -1.23 3.61; C25 -3.09 -2.58 3.75; H26 -2.69 -3.09 4.64; H27 -4.18 -2.51 3.82; H28 -2.83 -3.20 2.87; O29 -1.13 -1.24 3.62; O30 -1.14 -0.77 0.97; O31 1.31 0.26 1.05; Mo(s) -0.38 0.86 -0.07; B(l) -3.29 2.90 0.54; Mo(s) -0.64 -2.06 -0.69; Mo(s) -2.94 -0.38 0.00; Mo(s) 1.86 -0.80 -0.65; Mo(s) 1.93 2.17 0.17"}}, "notes": ["MoO2(acac)2* is bound differently on the clean face (Mo to 6 Mo; O to 2 Mo (×3); C to 1 Mo; C to 3 Mo; H to 1 Mo; C to 2 Mo; O to 3 Mo), so the two faces' values are of unlike states.", "The two faces' tops are bound in unlike ways, so their difference includes a change of path."], "doubts": ["Some of these results are doubtful; see the notes after them."], "notes_on_the_results": {"doubts": ["In rev-vdW-DF2 1 of 5 starts of MoO2(acac)2* on the clean face didn't stay as they were. The lowest of those became MoO(acac)2* + O*, 1.25 eV above the given state, which may be short-lived."]}, "run_times": ["a search for a fragment's layers with the learned potential PET-MAD (139 atoms): 2,822 s on 16 vCPUs (AMD EPYC).", "anneals by molecular dynamics, and relaxations with a learned potential, and not DFT (126 atoms): 32 s on one shared H100.", "relaxations with a learned potential, and not DFT (126 atoms): 2 s on one shared H100.", "rev-vdW-DF2 relaxation of a slab in our DFT code, 4 runs (126 atoms): 224 to 648 s each on 16 vCPUs (AMD EPYC, Intel Xeon).", "rev-vdW-DF2 single point on a slab in our DFT code, with a search for lower electronic states, 4 runs (126 to 157 atoms): 117 to 742 s each on 16 vCPUs (AMD EPYC, Intel Xeon).", "a search for a fragment's poses with the learned potential PET-MAD (157 atoms): 2,866 s on 16 vCPUs (AMD EPYC).", "a search for a step's saddles with the learned potential PET-MAD (157 atoms): 1,977 s on 16 vCPUs (AMD EPYC).", "rev-vdW-DF2 search for a saddle and its ends in our DFT code, with the learned potential PET-MAD choosing the steps (157 atoms): 5,820 s on 16 vCPUs (Intel Xeon).", "r²SCAN+rVV10 single point on a slab in our DFT code, with a search for lower electronic states, 2 runs (126 to 157 atoms): 927 to 4,303 s each on 16 vCPUs (AMD EPYC, Intel Xeon).", "optB88-vdW single point on a slab in our DFT code, with a search for lower electronic states, 2 runs (126 to 157 atoms): 208 to 1,101 s each on 16 vCPUs (Intel Xeon).", "RPBE single point on a slab in our DFT code, with a search for lower electronic states, 2 runs (126 to 157 atoms): 110 to 2,216 s each on 16 vCPUs (AMD EPYC, Intel Xeon).", "rev-vdW-DF2 force constants of an adsorbate by finite differences in our DFT code, 6 runs (157 atoms): 2,168 to 5,820 s each on 16 vCPUs (AMD EPYC, Intel Xeon)."]}